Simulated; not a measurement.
{"formula": "La2Co2P2N", "space_group": "C2/m", "property": "magnetocrystalline anisotropy and orbital moments", "method": {"name": "r²SCAN with spin–orbit coupling, in the projected form, by second variation, summed by tetrahedra", "program": "dft", "known_error": "On 20 ferromagnetic metals in our tests, given their measured structures and orders, it had the measured easy direction for 16 and the anisotropy constant within a factor of two for 10, but another order can reverse its sign. r²SCAN has no unique form for spins that can tilt. On 60 random magnets with small cells, in the DFT code but with smearing, older PAW data and coarser k-meshes, the spin–orbit part in its multicollinear form, which we trust less, differed from the projected form's by a median of 21%, and had the other sign for 6. In the projected form, second variation came within 10% of self-consistent runs for 56 of the 58 of those that had both."}, "notes": ["The anisotropy field is 2K/M, the magnetic hardness is √(K/μ₀M²), and the bound on the energy product is for a coercivity as large as that field.", "The anisotropy is for 0 K, and includes the dipolar energy. We haven't tested the orbital moments against measurements.", "The remaining notes are on the crystal's structure and ground state.", "A non-collinear magnetic order, of which none was calculated, may be lower.", "r²SCAN can give a metal moments that are too large, or that the real one lacks, and can choose the wrong order.", "r²SCAN puts the magnetic metals Cr, Fe and Co too low in energy beside many of their compounds, so this crystal's energy above the hull may be too high."], "caution": "The crystal's structure or ground state is in some doubt; see the notes after the results.", "structure": {"cell": {"a": 11.051, "b": 3.801, "c": 6.834, "beta": 124.49}, "sites": [["La", "4i", 0.4485, 0, 0.707], ["Co", "4i", 0.1945, 0, 0.0775], ["P", "4i", 0.1905, 0, 0.7419], ["N", "2a", 0, 0, 0]], "relaxed_in": "r²SCAN", "starting_structure": "a calculated one from the Alexandria database"}, "values": {"anisotropy_constant_MJ_per_m3": 0.59, "anisotropy_energy_meV_per_magnetic_atom": 0.22, "easy_axis": "[−0.85 0 1]", "hard_axis": "[0.57 0 1]", "direction_is_clear_of_the_k_point_error": true, "anisotropy_field_T": 5.6, "magnetic_hardness_parameter": 3.23, "bound_on_the_energy_product_kJ_per_m3": 14, "spin_magnetisation_T": 0.27, "orbital_moments_μB": {"spins along [−0.85 0 1]": {"La": 0.003, "Co": 0.048, "P": 0.001, "N": -0.001}, "spins along b": {"La": 0.007, "Co": 0.055, "P": 0.003, "N": 0.004}}}, "ground_state": {"method": "r²SCAN", "program": "dft", "energy_above_hull_meV_per_atom": 154, "magnetic_order": "ferromagnetic", "kind_of_order_is_decided_in_this_method": false}, "notes_on_the_results": {"notes": ["Spin–orbit coupling is added to the collinear state by second variation. In r²SCAN the spin moments within atomic spheres are Co 1.15, P 0.04, N 0.16 μB.", "The easiest direction is [−0.85 0 1]. Spins along b cost 0.219 meV per magnetic atom more, and along [0.57 0 1], the hardest, 0.295. The barrier between the first two is K = 0.59 MJ/m³, to within about 0.09 from the k-points and how they are summed.", "In meV per magnetic atom, the energy along b less that along [−0.85 0 1] is made of +0.149 from spin–orbit coupling in second variation with smearing, +0.069 from removing the smearing and +0.001 from the dipolar fields between the atoms (without a sample's shape). Half the change in each element's spin–orbit energy is La −0.049, Co +0.189, P +0.015, N −0.006. That splits what two elements cause together equally between them, and would add up to the first part if second order were exact.", "Orbital moments are means over a site's atoms, projected on orthogonalised (Löwdin) atomic orbitals, in second variation, and positive where parallel to the atom's spin.", "The dipolar part is summed over the spin density of the run without spin–orbit coupling. It leaves out each atom's field on itself, taking an atom to be all the points that lie nearest to it.", "In its projected form, r²SCAN sees the spin density only along the direction that is being tested, so a tilt of the spins away from that direction has no exchange field.", "The finest k-mesh has 9,720 points. The directions' energies are summed on it by tetrahedra, which have no smearing but converge more slowly with the k-mesh. The density, the spin and orbital moments and the elements' shares have a Gaussian smearing of 0.1 eV. The PAW data and the cutoff, of 561 eV, are the defaults of the DFT code.", "The remaining notes are on the crystal's structure and ground state.", "The magnetic order is undecided, since the lowest states are too close to rank with confidence."]}, "run_times": {"this_property": ["r²SCAN single point (7 atoms, 360 k-points, spin-polarised): 25 s on 4 vCPUs (Intel Xeon).", "NumPy and SciPy, dipolar sum over the spin density: 2 s on 4 vCPUs (Intel Xeon).", "r²SCAN single point with force-theorem magnetic anisotropy, continued from the converged state, 2 runs (7 atoms, 360 k-points, spin-polarised): 4.0 min (2,880-point k-mesh for the non-self-consistent bands) and 10 min (9,720-point k-mesh for the non-self-consistent bands) on 4 vCPUs (Intel Xeon).", "Together these used 60 vCPU-minutes."]}}